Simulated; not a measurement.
{"formula": "Pd2SnS3", "space_group": "P-3m1", "property": "band gap", "method": {"name": "HSE06, without phonons or spin–orbit coupling", "program": "dft", "known_error": "In our tests HSE06 left no gap in two magnets that are measured to have one of about 1 eV or more."}, "notes": ["The calculation keeps the crystal's symmetry, so it could miss a gap that needs orbitals or charges to order, or atoms to pair.", "Spin–orbit coupling, which is left out, can open a gap in a partly filled 4d or 5d shell.", "The remaining notes are on the crystal's structure and ground state.", "r²SCAN can give a metal moments that are too large, or that the real one lacks, and can choose the wrong order."], "caution": "Some of these results are doubtful; see the notes after them.", "values": {"band_gap_eV": 0.0, "sizes_of_the_largest_moments_within_atomic_spheres_μB": {"Pd": 0.87}}, "structure": {"cell": {"a": 7.326, "c": 5.004}, "sites": [["Pd", "1a", 0, 0, 0], ["Pd", "3e", 0.5, 0, 0], ["Sn", "2d", "1/3", "2/3", 0.3989], ["S", "6i", 0.1765, 0.8235, 0.7608]], "relaxed_in": "r²SCAN", "starting_structure": "a calculated one from the Alexandria database"}, "ground_state": {"method": "r²SCAN", "program": "dft", "energy_above_hull_meV_per_atom": 115, "band_gap_eV": 0.0, "band_gap_with_spin_orbit_eV": 0.0, "magnetic_order": "ferromagnetic"}, "notes_on_the_results": {"notes": ["It isn't counted as a half-metal in HSE06: the minority spin has a gap of 0.07 eV, but the Fermi level lies at or beyond its upper edge.", "HSE06's run for the gap ends with other moments than the ground state's: the net moment per formula unit goes from 0.59 to 0.95 μB."]}, "run_times": {"this_property": ["HSE06 single point with band energies, 2 runs (12 atoms, 72 k-points, bands at 7 k-points, spin-polarised): 58 to 88 s each on 16 vCPUs (AMD EPYC).", "PBEsol+U single point, 6 runs (12 atoms, 12 k-points, spin-polarised): 5 to 8 s each on 4 vCPUs (Intel Xeon), summing to 42 s.", "PBEsol+U search for the lowest filling of the orbitals (12 atoms, 12 k-points, spin-polarised, light settings): 24 s on 4 vCPUs (Intel Xeon).", "Together these used 43 vCPU-minutes."]}}